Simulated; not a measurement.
{"formula": "ScOs2", "space_group": "P6_3/mmc", "property": "relaxed structure and ground state", "method": {"name": "B3LYP", "program": "dft", "in_general": "The crystal is relaxed with density functional theory in a plane-wave PAW code, using B3LYP, a hybrid functional that was fitted to molecules, with a fifth of exact exchange, with spin. DFT starts from a learned potential's guess (PET-MAD or PET-OMat) where that lies near the starting structure, and from the starting structure too where the guess goes far. A few collinear magnetic orders are tried wherever a moment survives, and the relaxation keeps the starting symmetry unless such an order lowers it. All this is at 0 K, for perfectly ordered crystals, without zero-point energy, spin–orbit coupling, a Hubbard U or long-range dispersion forces. Here r²SCAN relaxes each crystal first and searches its magnetic orders. B3LYP then relaxes it again on a coarser k-mesh, and its energy is corrected to the usual mesh by the change that r²SCAN shows between the two. In HSE06, where we tested it, that leaves an error of about 2 meV per atom in an insulator, and up to 20 in a metal. Where both functionals give a crystal no moments and a gap of over 0.15 eV, and r²SCAN shows that the coarser mesh displaces its structure, that is corrected in the same way."}, "notes": ["B3LYP began from r²SCAN's result, and ran on a coarser k-mesh. Its energy is corrected to the usual mesh by the change that r²SCAN shows between the two, which in a metal leaves it uncertain by 5 to 20 meV per atom."], "structure": {"cell": {"a": 5.194, "c": 8.691}, "sites": [["Sc", "4f", "1/3", "2/3", 0.0674], ["Os", "2a", 0, 0, 0], ["Os", "6h", 0.8265, 0.653, 0.25]], "relaxed_in": "B3LYP", "starting_structure": "a calculated one from the Materials Project", "before_relaxation": {"space_group": "P6_3/mmc", "cell": {"a": 5.177, "c": 8.597}, "sites": [["Sc", "4f", "1/3", "2/3", 0.067], ["Os", "2a", 0, 0, 0], ["Os", "6h", 0.8272, 0.6544, 0.25]]}}, "values": {"volume_Å3_per_atom": 16.92, "density_g_per_cm3": 13.92, "formation_energy_eV_per_atom": -0.52, "band_gap_eV": 0.0, "magnetic_order": "ferromagnetic", "net_spin_moment_μB_per_formula_unit": 0.47, "largest_atomic_spin_moment_μB": 0.24}, "notes_on_the_results": {"notes": ["Relaxed ScOs₂: space group P6_3/mmc, 12 atoms in the primitive cell, 16.92 Å³ per atom, 13.92 g/cm³", "Neighbours: Sc has 12 Os (6 at 3.04, 3 at 3.06 and 3 at 3.11 Å) and 4 Sc (1 at 3.17 and 3 at 3.22 Å). Os1 has 6 Os at 2.68 Å and 6 Sc at 3.06 Å [icosahedron]. Os2 has 6 Os (2 at 2.49, 2 at 2.68 and 2 at 2.70 Å) and 6 Sc (4 at 3.04 and 2 at 3.11 Å) [icosahedron].", "Formation energy: −0.520 eV per atom, from hcp Sc (space group P6_3/mmc, ferromagnetic in the lowest state that our search found in B3LYP, unlike the real metal) and hcp Os (space group P6_3/mmc).", "Magnetism: ferromagnetic, with a net moment of 0.47 μB per formula unit (μ₀M = 0.107 T). The moments within atomic spheres, whose radii are about 0.4 of each atom's shortest bond and so grow with it, are Os1 0.09, Os2 0.24 μB. r²SCAN gives smaller moments or none. These came from a start with parallel high spins in B3LYP, which ended 5 meV per atom below its run from r²SCAN's state, before any atom moved. Opposed spins of that size weren't tried, so they may lie lower.", "r²SCAN had relaxed the crystal to 16.52 Å³ per atom.", "Band gap (B3LYP): none, so it is a metal."]}, "run_times": {"this_calculation": ["r²SCAN single point, 18 runs (12 atoms): from 5 s (75 k-points) to 40 s (196 k-points, spin-polarised, light settings) on 4 vCPUs (AMD EPYC), summing to 5.7 min.", "r²SCAN single point, 6 runs (spin-polarised): from 11 s (12 atoms, 600 k-points) to 28 s (12 atoms, 196 k-points, light settings) on 16 vCPUs (AMD EPYC), summing to 1.8 min.", "r²SCAN relaxation, 2 runs (12 atoms): 10 s (245 k-points, 6 steps) and 14 s (600 k-points, 4 steps) on 16 vCPUs (AMD EPYC).", "B3LYP single point, 3 runs (12 atoms, 75 k-points): from 2.5 min to 4.1 min (spin-polarised) on 16 vCPUs, summing to 10 min.", "B3LYP relaxation, 2 runs (12 atoms, 75 k-points, 6 steps): 3.0 min and 7.6 min (spin-polarised) on 16 vCPUs (AMD EPYC).", "Together these used 6.6 vCPU-hours."]}}